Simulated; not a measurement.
{"material": "amorphous Zr₀.₉Mg₀.₁O₁.₉ on 4H-SiC", "family": "amorphous insulators on GaN and silicon carbide", "design": {"channel": "4H-SiC", "host": "Zr", "guest": "Mg", "share": 0.1, "nitrogen": 0}, "what": "one periodic stack of amorphous Zr₀.₉Mg₀.₁O₁.₉ and 4H-SiC(0001), with two interfaces", "formula": "Mg3Zr29C120H24O73Si120", "method": "Quenched from the melt with the learned potential PET-MAD, and partly relaxed in r²SCAN with the channel's inner planes held. The barriers use this stack's line-up, HSE06 edges for the channel, and dielectric-dependent PBE0 edges for the vibrating glass. The channel is two mirrored halves, whose backs are capped with hydrogen and face each other across a gap.", "check_against_measurements": {"summary": "Barriers for holes were compared with 18 photoemission values from three groups, mostly of simple oxides on GaN. A change of insulator within one group's values was 0.63 eV off, against 1.03 eV for predicting no change, but among the metal oxides alone it was hardly better than predicting no change. Barriers for electrons failed the same check (1.6 eV off, no better than no change), and oxynitrides, the interface's own dipole and the other properties are unchecked.", "properties": {"barrier for holes": {"bar": "missed, with an error in a change of 0.63 eV, where 0.5 was allowed and predicting no change gives 1.03", "least_change_taken_as_resolved": "0.65 eV"}}, "failed": {"barrier for electrons": "an error in a change of 1.63 eV, against a bar of 0.50 and 1.60 for predicting no change"}}, "known_limit": "Against 12 measured cases on GaN and SiC, ten of this method's conduction edges were within about 0.8 eV, as often high as low. MgO's was about 3 eV too low, and that of an oxide of Al and Ti 1.5 eV too high. So a change in the barrier for electrons between insulators was no better than predicting none.", "caveats": ["By our own rule, a cell is partly crystallised if its cations' strongest Bragg peak is over half a perfect crystal's. Glassy ones have 0.15 to 0.4 of it, and some lie between.", "The hybrid's gaps of these glasses can miss those of real films by about 2 eV either way. Silica's is 9.9 eV against a measured 8.9 (Afanas'ev and Stesmans, 2000), and MgO's barriers on GaN are 2.3 eV for holes and 0.1 for electrons, against a measured 1.2 and 2.8 (Supardan and colleagues, 2019)."], "quench_ps": 13.8, "partly_crystallised": false, "strongest_bragg_peak_of_the_cations": 0.428, "barriers_ev": {"electrons": 0.299, "holes": 2.085}, "r2scan_gap_at_one_k_point_ev": 2.557, "largest_force_left_ev_angstrom": 0.113, "structure_from_learned_potential": {"lattice_angstrom": [[9.228, 5.328, 0.0], [-9.228, 5.328, 0.0], [0.0, 0.0, 43.794]], "sites_fractional": [["Si", 0.9966, 0.4984, 0.6278], ["Si", 0.1715, 0.8393, 0.6283], ["Si", 0.0029, 0.0052, 0.6262], ["Si", 0.1712, 0.3369, 0.6255], ["Si", 0.3386, 0.6672, 0.6277], ["Si", 0.3363, 0.1702, 0.6246], ["Si", 0.5016, 0.5005, 0.6263], ["Si", 0.6696, 0.8361, 0.6262], ["Si", 0.502, 0.0018, 0.6255], ["Si", 0.6664, 0.3372, 0.6231], ["Si", 0.8397, 0.6693, 0.6279], ["Si", 0.8342, 0.1689, 0.6258], ["C", 0.168, 0.6678, 0.6148], ["C", 0.3352, 0.001, 0.6116], ["C", 0.1689, 0.1699, 0.6112], ["C", 0.336, 0.5027, 0.6116], ["C", 0.501, 0.8342, 0.6118], ["C", 0.5003, 0.3361, 0.6102], ["C", 0.6709, 0.6683, 0.6132], ["C", 0.8352, 0.0029, 0.6117], ["C", 0.668, 0.1679, 0.6113], ["C", 0.8365, 0.5034, 0.6111], ["C", 0.0045, 0.8376, 0.6129], ["C", 0.0019, 0.3356, 0.6123], ["Si", 0.1667, 0.6669, 0.5696], ["Si", 0.3331, 0.9994, 0.5684], ["Si", 0.1668, 0.1672, 0.5682], ["Si", 0.3338, 0.5007, 0.5684], ["Si", 0.4997, 0.8331, 0.5686], ["Si", 0.4997, 0.3341, 0.5677], ["Si", 0.6677, 0.6668, 0.5691], ["Si", 0.8336, 0.0005, 0.5685], ["Si", 0.6668, 0.1663, 0.5681], ["Si", 0.8344, 0.5012, 0.5683], ["Si", 0.0009, 0.834, 0.5691], ["Si", 0.0002, 0.3339, 0.5686], ["C", 0.1667, 0.5, 0.554], ["C", 0.3333, 0.8333, 0.554], ["C", 0.1667, 1.0, 0.554], ["C", 0.3333, 0.3333, 0.554], ["C", 0.5, 0.6667, 0.554], ["C", 0.5, 0.1667, 0.554], ["C", 0.6667, 0.5, 0.554], ["C", 0.8333, 0.8333, 0.554], ["C", 0.6667, 1.0, 0.554], ["C", 0.8333, 0.3333, 0.554], ["C", 0.0, 0.6667, 0.554], ["C", 0.0, 0.1667, 0.554], ["Si", 0.1667, 0.5, 0.5108], ["Si", 0.3333, 0.8333, 0.5108], ["Si", 0.1667, 1.0, 0.5108], ["Si", 0.3333, 0.3333, 0.5108], ["Si", 0.5, 0.6667, 0.5108], ["Si", 0.5, 0.1667, 0.5108], ["Si", 0.6667, 0.5, 0.5108], ["Si", 0.8333, 0.8333, 0.5108], ["Si", 0.6667, 1.0, 0.5108], ["Si", 0.8333, 0.3333, 0.5108], ["Si", 0.0, 0.6667, 0.5108], ["Si", 0.0, 0.1667, 0.5108], ["C", 0.1667, 0.6667, 0.4964], ["C", 0.3333, 0.0, 0.4964], ["C", 0.1667, 0.1667, 0.4964], ["C", 0.3333, 0.5, 0.4964], ["C", 0.5, 0.8333, 0.4964], ["C", 0.5, 0.3333, 0.4964], ["C", 0.6667, 0.6667, 0.4964], ["C", 0.8333, 0.0, 0.4964], ["C", 0.6667, 0.1667, 0.4964], ["C", 0.8333, 0.5, 0.4964], ["C", 0.0, 0.8333, 0.4964], ["C", 0.0, 0.3333, 0.4964], ["Si", 0.1667, 0.6667, 0.4533], ["Si", 0.3333, 0.0, 0.4533], ["Si", 0.1667, 0.1667, 0.4533], ["Si", 0.3333, 0.5, 0.4533], ["Si", 0.5, 0.8333, 0.4533], ["Si", 0.5, 0.3333, 0.4533], ["Si", 0.6667, 0.6667, 0.4533], ["Si", 0.8333, 0.0, 0.4533], ["Si", 0.6667, 0.1667, 0.4533], ["Si", 0.8333, 0.5, 0.4533], ["Si", 0.0, 0.8333, 0.4533], ["Si", 0.0, 0.3333, 0.4533], ["C", 1.0, 0.5, 0.439], ["C", 0.1667, 0.8333, 0.439], ["C", 0.0, 0.0, 0.439], ["C", 0.1667, 0.3333, 0.439], ["C", 0.3333, 0.6667, 0.439], ["C", 0.3333, 0.1667, 0.439], ["C", 0.5, 0.5, 0.439], ["C", 0.6667, 0.8333, 0.439], ["C", 0.5, 1.0, 0.439], ["C", 0.6667, 0.3333, 0.439], ["C", 0.8333, 0.6667, 0.439], ["C", 0.8333, 0.1667, 0.439], ["Si", 1.0, 0.5, 0.3958], ["Si", 0.1667, 0.8333, 0.3958], ["Si", 0.0, 0.0, 0.3958], ["Si", 0.1667, 0.3333, 0.3958], ["Si", 0.3333, 0.6667, 0.3958], ["Si", 0.3333, 0.1667, 0.3958], ["Si", 0.5, 0.5, 0.3958], ["Si", 0.6667, 0.8333, 0.3958], ["Si", 0.5, 1.0, 0.3958], ["Si", 0.6667, 0.3333, 0.3958], ["Si", 0.8333, 0.6667, 0.3958], ["Si", 0.8333, 0.1667, 0.3958], ["C", 0.1667, 0.6667, 0.3814], ["C", 0.3333, 0.0, 0.3814], ["C", 0.1667, 0.1667, 0.3814], ["C", 0.3333, 0.5, 0.3814], ["C", 0.5, 0.8333, 0.3814], ["C", 0.5, 0.3333, 0.3814], ["C", 0.6667, 0.6667, 0.3814], ["C", 0.8333, 0.0, 0.3814], ["C", 0.6667, 0.1667, 0.3814], ["C", 0.8333, 0.5, 0.3814], ["C", 0.0, 0.8333, 0.3814], ["C", 0.0, 0.3333, 0.3814], ["H", 0.1667, 0.6667, 0.3569], ["H", 0.3333, 0.0, 0.3569], ["H", 0.1667, 0.1667, 0.3569], ["H", 0.3333, 0.5, 0.3569], ["H", 0.5, 0.8333, 0.3569], ["H", 0.5, 0.3333, 0.3569], ["H", 0.6667, 0.6667, 0.3569], ["H", 0.8333, 0.0, 0.3569], ["H", 0.6667, 0.1667, 0.3569], ["H", 0.8333, 0.5, 0.3569], ["H", 0.0, 0.8333, 0.3569], ["H", 0.0, 0.3333, 0.3569], ["Si", 0.9949, 0.4999, 0.9989], ["Si", 0.1641, 0.8308, 0.9994], ["Si", 0.9981, 0.0001, 0.0012], ["Si", 0.1655, 0.3334, 1.0], ["Si", 0.332, 0.6655, 0.9995], ["Si", 0.3333, 0.1695, 0.0013], ["Si", 0.5004, 0.5018, 0.0], ["Si", 0.6689, 0.8382, 0.9984], ["Si", 0.4986, 0.9981, 0.9998], ["Si", 0.6636, 0.3338, 0.9996], ["Si", 0.8307, 0.6662, 0.9994], ["Si", 0.8332, 0.1657, 0.9984], ["C", 0.1647, 0.6653, 0.0134], ["C", 0.3312, 0.9989, 0.0138], ["C", 0.1655, 0.1671, 0.0149], ["C", 0.3326, 0.5006, 0.0143], ["C", 0.4987, 0.832, 0.0137], ["C", 0.4997, 0.3349, 0.0147], ["C", 0.6665, 0.6696, 0.0136], ["C", 0.833, 0.0013, 0.0147], ["C", 0.6656, 0.1668, 0.0133], ["C", 0.8303, 0.4994, 0.0141], ["C", 0.999, 0.8322, 0.014], ["C", 0.9982, 0.3345, 0.0131], ["Si", 0.1663, 0.6663, 0.0571], ["Si", 0.3328, 0.9995, 0.0573], ["Si", 0.1664, 0.167, 0.0578], ["Si", 0.3333, 0.5004, 0.0574], ["Si", 0.4999, 0.8329, 0.0571], ["Si", 0.5002, 0.3338, 0.0576], ["Si", 0.6668, 0.6675, 0.057], ["Si", 0.833, 0.0002, 0.0574], ["Si", 0.6668, 0.1668, 0.0569], ["Si", 0.8327, 0.4996, 0.0573], ["Si", 0.9998, 0.8329, 0.0574], ["Si", 0.9994, 0.3335, 0.0569], ["C", 0.1667, 0.5, 0.0717], ["C", 0.3333, 0.8333, 0.0717], ["C", 0.1667, 1.0, 0.0717], ["C", 0.3333, 0.3333, 0.0717], ["C", 0.5, 0.6667, 0.0717], ["C", 0.5, 0.1667, 0.0717], ["C", 0.6667, 0.5, 0.0717], ["C", 0.8333, 0.8333, 0.0717], ["C", 0.6667, 1.0, 0.0717], ["C", 0.8333, 0.3333, 0.0717], ["C", 0.0, 0.6667, 0.0717], ["C", 0.0, 0.1667, 0.0717], ["Si", 0.1667, 0.5, 0.115], ["Si", 0.3333, 0.8333, 0.115], ["Si", 0.1667, 1.0, 0.115], ["Si", 0.3333, 0.3333, 0.115], ["Si", 0.5, 0.6667, 0.115], ["Si", 0.5, 0.1667, 0.115], ["Si", 0.6667, 0.5, 0.115], ["Si", 0.8333, 0.8333, 0.115], ["Si", 0.6667, 1.0, 0.115], ["Si", 0.8333, 0.3333, 0.115], ["Si", 0.0, 0.6667, 0.115], ["Si", 0.0, 0.1667, 0.115], ["C", 0.1667, 0.6667, 0.1294], ["C", 0.3333, 0.0, 0.1294], ["C", 0.1667, 0.1667, 0.1294], ["C", 0.3333, 0.5, 0.1294], ["C", 0.5, 0.8333, 0.1294], ["C", 0.5, 0.3333, 0.1294], ["C", 0.6667, 0.6667, 0.1294], ["C", 0.8333, 0.0, 0.1294], ["C", 0.6667, 0.1667, 0.1294], ["C", 0.8333, 0.5, 0.1294], ["C", 0.0, 0.8333, 0.1294], ["C", 0.0, 0.3333, 0.1294], ["Si", 0.1667, 0.6667, 0.1725], ["Si", 0.3333, 0.0, 0.1725], ["Si", 0.1667, 0.1667, 0.1725], ["Si", 0.3333, 0.5, 0.1725], ["Si", 0.5, 0.8333, 0.1725], ["Si", 0.5, 0.3333, 0.1725], ["Si", 0.6667, 0.6667, 0.1725], ["Si", 0.8333, 0.0, 0.1725], ["Si", 0.6667, 0.1667, 0.1725], ["Si", 0.8333, 0.5, 0.1725], ["Si", 0.0, 0.8333, 0.1725], ["Si", 0.0, 0.3333, 0.1725], ["C", 1.0, 0.5, 0.1867], ["C", 0.1667, 0.8333, 0.1867], ["C", 0.0, 0.0, 0.1867], ["C", 0.1667, 0.3333, 0.1867], ["C", 0.3333, 0.6667, 0.1867], ["C", 0.3333, 0.1667, 0.1867], ["C", 0.5, 0.5, 0.1867], ["C", 0.6667, 0.8333, 0.1867], ["C", 0.5, 1.0, 0.1867], ["C", 0.6667, 0.3333, 0.1867], ["C", 0.8333, 0.6667, 0.1867], ["C", 0.8333, 0.1667, 0.1867], ["Si", 1.0, 0.5, 0.23], ["Si", 0.1667, 0.8333, 0.23], ["Si", 0.0, 0.0, 0.23], ["Si", 0.1667, 0.3333, 0.23], ["Si", 0.3333, 0.6667, 0.23], ["Si", 0.3333, 0.1667, 0.23], ["Si", 0.5, 0.5, 0.23], ["Si", 0.6667, 0.8333, 0.23], ["Si", 0.5, 1.0, 0.23], ["Si", 0.6667, 0.3333, 0.23], ["Si", 0.8333, 0.6667, 0.23], ["Si", 0.8333, 0.1667, 0.23], ["C", 0.1667, 0.6667, 0.2444], ["C", 0.3333, 0.0, 0.2444], ["C", 0.1667, 0.1667, 0.2444], ["C", 0.3333, 0.5, 0.2444], ["C", 0.5, 0.8333, 0.2444], ["C", 0.5, 0.3333, 0.2444], ["C", 0.6667, 0.6667, 0.2444], ["C", 0.8333, 0.0, 0.2444], ["C", 0.6667, 0.1667, 0.2444], ["C", 0.8333, 0.5, 0.2444], ["C", 0.0, 0.8333, 0.2444], ["C", 0.0, 0.3333, 0.2444], ["H", 0.1667, 0.6667, 0.2688], ["H", 0.3333, 0.0, 0.2688], ["H", 0.1667, 0.1667, 0.2688], ["H", 0.3333, 0.5, 0.2688], ["H", 0.5, 0.8333, 0.2688], ["H", 0.5, 0.3333, 0.2688], ["H", 0.6667, 0.6667, 0.2688], ["H", 0.8333, 0.0, 0.2688], ["H", 0.6667, 0.1667, 0.2688], ["H", 0.8333, 0.5, 0.2688], ["H", 0.0, 0.8333, 0.2688], ["H", 0.0, 0.3333, 0.2688], ["O", 0.9992, 0.0065, 0.8441], ["O", 0.6725, 0.5241, 0.8937], ["O", 0.6105, 0.3571, 0.8292], ["Zr", 0.774, 0.3165, 0.6923], ["O", 0.1662, 0.3649, 0.8483], ["O", 0.8664, 0.673, 0.6648], ["O", 0.2856, 0.1355, 0.7251], ["O", 0.1604, 0.8274, 0.9608], ["O", 0.8699, 0.4811, 0.7228], ["O", 0.9351, 0.1748, 0.8923], ["O", 0.3014, 0.1676, 0.8477], ["Zr", 0.4998, 0.2965, 0.747], ["O", 0.4985, 0.8, 0.7814], ["O", 0.7874, 0.9703, 0.7922], ["Zr", 0.0237, 0.6486, 0.8517], ["O", 0.992, 0.6332, 0.9013], ["Mg", 0.6047, 0.7324, 0.753], ["Zr", 0.4876, 0.337, 0.8633], ["O", 0.3401, 0.166, 0.6615], ["O", 0.1712, 0.3401, 0.7216], ["O", 0.8885, 0.2445, 0.7204], ["O", 0.9781, 0.0565, 0.7299], ["Zr", 0.6415, 0.6937, 0.8792], ["O", 0.1746, 0.3352, 0.9629], ["Zr", 0.0087, 0.1747, 0.6908], ["Zr", 0.3582, 0.4866, 0.6961], ["O", 0.1903, 0.8706, 0.8522], ["O", 0.4629, 0.5203, 0.855], ["O", 0.217, 0.5451, 0.7743], ["Zr", 0.5731, 0.1537, 0.9295], ["O", 0.9904, 0.5142, 0.961], ["O", 0.7762, 0.3298, 0.9138], ["Zr", 0.1224, 0.1754, 0.869], ["O", 0.8366, 0.1571, 0.9614], ["O", 0.6427, 0.0274, 0.9096], ["Zr", 0.5968, 0.9217, 0.8185], ["O", 0.3087, 0.772, 0.901], ["O", 0.0777, 0.9929, 0.787], ["Zr", 0.7943, 0.2298, 0.8761], ["O", 0.6823, 0.4154, 0.7713], ["Mg", 0.5131, 0.8265, 0.9344], ["O", 0.1836, 0.4882, 0.908], ["Zr", 0.2682, 0.012, 0.8096], ["O", 0.6769, 0.8577, 0.9615], ["O", 0.8857, 0.4147, 0.8485], ["O", 0.1539, 0.6224, 0.7223], ["Zr", 0.8054, 0.0832, 0.7547], ["O", 0.9284, 0.6913, 0.8158], ["O", 0.1812, 0.8493, 0.6673], ["Zr", 0.1568, 0.6397, 0.9302], ["O", 0.0054, 0.0259, 0.6633], ["O", 0.8397, 0.1812, 0.6643], ["Zr", 0.1892, 0.0135, 0.9374], ["O", 0.657, 0.3353, 0.9616], ["O", 0.4966, 0.9929, 0.9623], ["Zr", 0.8016, 0.5201, 0.9287], ["O", 0.4406, 0.671, 0.7225], ["O", 0.7597, 0.7144, 0.7733], ["O", 0.4993, 0.9993, 0.6638], ["O", 0.5684, 0.2077, 0.7136], ["Zr", 0.3919, 0.948, 0.8711], ["Zr", 0.3151, 0.7516, 0.7564], ["Zr", 0.1489, 0.1594, 0.7578], ["O", 0.3322, 0.1712, 0.9637], ["O", 0.9755, 0.4868, 0.6658], ["O", 0.2403, 0.8515, 0.7817], ["O", 0.0297, 0.2534, 0.7758], ["O", 0.4712, 0.8059, 0.8558], ["O", 0.3277, 0.6638, 0.961], ["Zr", 0.0498, 0.4333, 0.7449], ["O", 0.4756, 0.4478, 0.7292], ["Mg", 0.1042, 0.4299, 0.8108], ["Zr", 0.3351, 0.445, 0.933], ["O", 0.3873, 0.8993, 0.7192], ["O", 0.3569, 0.6641, 0.6658], ["Zr", 0.8677, 0.0275, 0.9298], ["O", 0.4951, 0.4975, 0.9629], ["O", 0.7016, 0.8017, 0.8384], ["O", 0.4507, 0.0087, 0.8251], ["O", 0.3514, 0.1985, 0.7818], ["Zr", 0.3091, 0.5753, 0.8681], ["Zr", 0.8703, 0.614, 0.766], ["O", 0.0019, 0.9995, 0.9636], ["O", 0.3252, 0.3113, 0.9004], ["Zr", 0.5232, 0.8477, 0.6928], ["Zr", 0.0134, 0.6761, 0.6949], ["O", 0.0683, 0.0462, 0.9086], ["O", 0.8263, 0.6557, 0.9622], ["O", 0.1754, 0.3401, 0.6637], ["O", 0.6653, 0.3401, 0.6599], ["O", 0.6652, 0.8463, 0.6632], ["O", 0.732, 0.1343, 0.8349], ["O", 0.557, 0.1843, 0.88], ["O", 0.675, 0.9215, 0.7271], ["Zr", 0.7443, 0.3119, 0.8068], ["Zr", 0.8809, 0.8651, 0.8117], ["O", 0.3541, 0.0303, 0.9129], ["O", 0.6823, 0.1501, 0.7756], ["O", 0.4688, 0.6443, 0.9075], ["O", 0.9848, 0.754, 0.7329], ["O", 0.9407, 0.4593, 0.7848], ["Zr", 0.36, 0.0491, 0.6942], ["O", 0.1747, 0.6092, 0.8394], ["O", 0.7735, 0.8458, 0.9062], ["O", 0.488, 0.4909, 0.6634]]}, "structure_after_r2scan": {"lattice_angstrom": [[9.228, 5.328, 0.0], [-9.228, 5.328, 0.0], [0.0, 0.0, 43.794]], "sites_fractional": [["Si", 0.9949, 0.496, 0.6277], ["Si", 0.1691, 0.8361, 0.628], ["Si", 0.0013, 0.0031, 0.6258], ["Si", 0.1695, 0.3343, 0.6254], ["Si", 0.3367, 0.6647, 0.6277], ["Si", 0.3348, 0.1675, 0.6249], ["Si", 0.5001, 0.4985, 0.6263], ["Si", 0.668, 0.8345, 0.6263], ["Si", 0.5005, 0.9992, 0.6256], ["Si", 0.665, 0.3353, 0.6233], ["Si", 0.8376, 0.6673, 0.6275], ["Si", 0.8327, 0.1671, 0.6254], ["C", 0.1665, 0.6656, 0.6147], ["C", 0.3339, 0.9989, 0.6117], ["C", 0.1681, 0.1678, 0.6112], ["C", 0.3344, 0.5005, 0.6116], ["C", 0.4997, 0.8323, 0.6118], ["C", 0.4988, 0.334, 0.6104], ["C", 0.6692, 0.6668, 0.6131], ["C", 0.8335, 0.0009, 0.6116], ["C", 0.6663, 0.1663, 0.6114], ["C", 0.8346, 0.5013, 0.6111], ["C", 0.0027, 0.8357, 0.6128], ["C", 0.0008, 0.3337, 0.6122], ["Si", 0.1665, 0.6664, 0.5695], ["Si", 0.3329, 0.9991, 0.5685], ["Si", 0.1669, 0.1669, 0.5682], ["Si", 0.3335, 0.5002, 0.5685], ["Si", 0.4995, 0.8328, 0.5686], ["Si", 0.4994, 0.3337, 0.5679], ["Si", 0.6673, 0.6665, 0.5691], ["Si", 0.8332, 0.0001, 0.5684], ["Si", 0.6665, 0.166, 0.5681], ["Si", 0.834, 0.5008, 0.5683], ["Si", 0.0007, 0.8337, 0.569], ["Si", 0.0001, 0.3336, 0.5686], ["C", 0.1667, 0.5, 0.554], ["C", 0.3333, 0.8333, 0.554], ["C", 0.1667, 1.0, 0.554], ["C", 0.3333, 0.3333, 0.554], ["C", 0.5, 0.6667, 0.554], ["C", 0.5, 0.1667, 0.554], ["C", 0.6667, 0.5, 0.554], ["C", 0.8333, 0.8333, 0.554], ["C", 0.6667, 1.0, 0.554], ["C", 0.8333, 0.3333, 0.554], ["C", 0.0, 0.6667, 0.554], ["C", 0.0, 0.1667, 0.554], ["Si", 0.1667, 0.5, 0.5108], ["Si", 0.3333, 0.8333, 0.5108], ["Si", 0.1667, 1.0, 0.5108], ["Si", 0.3333, 0.3333, 0.5108], ["Si", 0.5, 0.6667, 0.5108], ["Si", 0.5, 0.1667, 0.5108], ["Si", 0.6667, 0.5, 0.5108], ["Si", 0.8333, 0.8333, 0.5108], ["Si", 0.6667, 1.0, 0.5108], ["Si", 0.8333, 0.3333, 0.5108], ["Si", 0.0, 0.6667, 0.5108], ["Si", 0.0, 0.1667, 0.5108], ["C", 0.1667, 0.6667, 0.4964], ["C", 0.3333, 0.0, 0.4964], ["C", 0.1667, 0.1667, 0.4964], ["C", 0.3333, 0.5, 0.4964], ["C", 0.5, 0.8333, 0.4964], ["C", 0.5, 0.3333, 0.4964], ["C", 0.6667, 0.6667, 0.4964], ["C", 0.8333, 0.0, 0.4964], ["C", 0.6667, 0.1667, 0.4964], ["C", 0.8333, 0.5, 0.4964], ["C", 0.0, 0.8333, 0.4964], ["C", 0.0, 0.3333, 0.4964], ["Si", 0.1667, 0.6667, 0.4533], ["Si", 0.3333, 0.0, 0.4533], ["Si", 0.1667, 0.1667, 0.4533], ["Si", 0.3333, 0.5, 0.4533], ["Si", 0.5, 0.8333, 0.4533], ["Si", 0.5, 0.3333, 0.4533], ["Si", 0.6667, 0.6667, 0.4533], ["Si", 0.8333, 0.0, 0.4533], ["Si", 0.6667, 0.1667, 0.4533], ["Si", 0.8333, 0.5, 0.4533], ["Si", 0.0, 0.8333, 0.4533], ["Si", 0.0, 0.3333, 0.4533], ["C", 1.0, 0.5, 0.439], ["C", 0.1667, 0.8333, 0.439], ["C", 0.0, 0.0, 0.439], ["C", 0.1667, 0.3333, 0.439], ["C", 0.3333, 0.6667, 0.439], ["C", 0.3333, 0.1667, 0.439], ["C", 0.5, 0.5, 0.439], ["C", 0.6667, 0.8333, 0.439], ["C", 0.5, 1.0, 0.439], ["C", 0.6667, 0.3333, 0.439], ["C", 0.8333, 0.6667, 0.439], ["C", 0.8333, 0.1667, 0.439], ["Si", 1.0, 0.5, 0.3958], ["Si", 0.1667, 0.8333, 0.3958], ["Si", 0.0, 0.0, 0.3958], ["Si", 0.1667, 0.3333, 0.3958], ["Si", 0.3333, 0.6667, 0.3958], ["Si", 0.3333, 0.1667, 0.3958], ["Si", 0.5, 0.5, 0.3958], ["Si", 0.6667, 0.8333, 0.3958], ["Si", 0.5, 1.0, 0.3958], ["Si", 0.6667, 0.3333, 0.3958], ["Si", 0.8333, 0.6667, 0.3958], ["Si", 0.8333, 0.1667, 0.3958], ["C", 0.1667, 0.6667, 0.3814], ["C", 0.3333, 0.0, 0.3814], ["C", 0.1667, 0.1667, 0.3814], ["C", 0.3333, 0.5, 0.3814], ["C", 0.5, 0.8333, 0.3814], ["C", 0.5, 0.3333, 0.3814], ["C", 0.6667, 0.6667, 0.3814], ["C", 0.8333, 0.0, 0.3814], ["C", 0.6667, 0.1667, 0.3814], ["C", 0.8333, 0.5, 0.3814], ["C", 0.0, 0.8333, 0.3814], ["C", 0.0, 0.3333, 0.3814], ["H", 0.1667, 0.6667, 0.3569], ["H", 0.3333, 0.0, 0.3569], ["H", 0.1667, 0.1667, 0.3569], ["H", 0.3333, 0.5, 0.3569], ["H", 0.5, 0.8333, 0.3569], ["H", 0.5, 0.3333, 0.3569], ["H", 0.6667, 0.6667, 0.3569], ["H", 0.8333, 0.0, 0.3569], ["H", 0.6667, 0.1667, 0.3569], ["H", 0.8333, 0.5, 0.3569], ["H", 0.0, 0.8333, 0.3569], ["H", 0.0, 0.3333, 0.3569], ["Si", 0.9961, 0.4998, 0.9988], ["Si", 0.165, 0.8305, 0.9997], ["Si", 0.9988, 0.9995, 0.0009], ["Si", 0.1652, 0.3325, 0.9999], ["Si", 0.3327, 0.6635, 0.9997], ["Si", 0.3327, 0.1695, 0.0015], ["Si", 0.5003, 0.5005, 0.9999], ["Si", 0.669, 0.8365, 0.9982], ["Si", 0.499, 0.9974, 0.9999], ["Si", 0.6644, 0.3323, 0.9996], ["Si", 0.8307, 0.6646, 0.9993], ["Si", 0.833, 0.1642, 0.9981], ["C", 0.1657, 0.6649, 0.0134], ["C", 0.3319, 0.9991, 0.0137], ["C", 0.1649, 0.1666, 0.015], ["C", 0.3327, 0.499, 0.0143], ["C", 0.499, 0.8311, 0.0136], ["C", 0.5005, 0.3343, 0.0145], ["C", 0.6666, 0.6683, 0.0134], ["C", 0.8333, 0.0001, 0.0143], ["C", 0.6661, 0.1658, 0.0133], ["C", 0.831, 0.4984, 0.014], ["C", 0.9991, 0.8313, 0.0137], ["C", 0.998, 0.3337, 0.0129], ["Si", 0.1664, 0.6662, 0.0571], ["Si", 0.3329, 0.9995, 0.0573], ["Si", 0.1661, 0.1668, 0.0577], ["Si", 0.3333, 0.5, 0.0574], ["Si", 0.5, 0.8326, 0.057], ["Si", 0.5004, 0.3337, 0.0576], ["Si", 0.6667, 0.6673, 0.0569], ["Si", 0.8331, 1.0, 0.0572], ["Si", 0.6669, 0.1666, 0.0569], ["Si", 0.8328, 0.4993, 0.0572], ["Si", 0.9996, 0.8327, 0.0572], ["Si", 0.9993, 0.3333, 0.0568], ["C", 0.1667, 0.5, 0.0717], ["C", 0.3333, 0.8333, 0.0717], ["C", 0.1667, 1.0, 0.0717], ["C", 0.3333, 0.3333, 0.0717], ["C", 0.5, 0.6667, 0.0717], ["C", 0.5, 0.1667, 0.0717], ["C", 0.6667, 0.5, 0.0717], ["C", 0.8333, 0.8333, 0.0717], ["C", 0.6667, 1.0, 0.0717], ["C", 0.8333, 0.3333, 0.0717], ["C", 0.0, 0.6667, 0.0717], ["C", 0.0, 0.1667, 0.0717], ["Si", 0.1667, 0.5, 0.115], ["Si", 0.3333, 0.8333, 0.115], ["Si", 0.1667, 1.0, 0.115], ["Si", 0.3333, 0.3333, 0.115], ["Si", 0.5, 0.6667, 0.115], ["Si", 0.5, 0.1667, 0.115], ["Si", 0.6667, 0.5, 0.115], ["Si", 0.8333, 0.8333, 0.115], ["Si", 0.6667, 1.0, 0.115], ["Si", 0.8333, 0.3333, 0.115], ["Si", 0.0, 0.6667, 0.115], ["Si", 0.0, 0.1667, 0.115], ["C", 0.1667, 0.6667, 0.1294], ["C", 0.3333, 0.0, 0.1294], ["C", 0.1667, 0.1667, 0.1294], ["C", 0.3333, 0.5, 0.1294], ["C", 0.5, 0.8333, 0.1294], ["C", 0.5, 0.3333, 0.1294], ["C", 0.6667, 0.6667, 0.1294], ["C", 0.8333, 0.0, 0.1294], ["C", 0.6667, 0.1667, 0.1294], ["C", 0.8333, 0.5, 0.1294], ["C", 0.0, 0.8333, 0.1294], ["C", 0.0, 0.3333, 0.1294], ["Si", 0.1667, 0.6667, 0.1725], ["Si", 0.3333, 0.0, 0.1725], ["Si", 0.1667, 0.1667, 0.1725], ["Si", 0.3333, 0.5, 0.1725], ["Si", 0.5, 0.8333, 0.1725], ["Si", 0.5, 0.3333, 0.1725], ["Si", 0.6667, 0.6667, 0.1725], ["Si", 0.8333, 0.0, 0.1725], ["Si", 0.6667, 0.1667, 0.1725], ["Si", 0.8333, 0.5, 0.1725], ["Si", 0.0, 0.8333, 0.1725], ["Si", 0.0, 0.3333, 0.1725], ["C", 1.0, 0.5, 0.1867], ["C", 0.1667, 0.8333, 0.1867], ["C", 0.0, 0.0, 0.1867], ["C", 0.1667, 0.3333, 0.1867], ["C", 0.3333, 0.6667, 0.1867], ["C", 0.3333, 0.1667, 0.1867], ["C", 0.5, 0.5, 0.1867], ["C", 0.6667, 0.8333, 0.1867], ["C", 0.5, 1.0, 0.1867], ["C", 0.6667, 0.3333, 0.1867], ["C", 0.8333, 0.6667, 0.1867], ["C", 0.8333, 0.1667, 0.1867], ["Si", 1.0, 0.5, 0.23], ["Si", 0.1667, 0.8333, 0.23], ["Si", 0.0, 0.0, 0.23], ["Si", 0.1667, 0.3333, 0.23], ["Si", 0.3333, 0.6667, 0.23], ["Si", 0.3333, 0.1667, 0.23], ["Si", 0.5, 0.5, 0.23], ["Si", 0.6667, 0.8333, 0.23], ["Si", 0.5, 1.0, 0.23], ["Si", 0.6667, 0.3333, 0.23], ["Si", 0.8333, 0.6667, 0.23], ["Si", 0.8333, 0.1667, 0.23], ["C", 0.1667, 0.6667, 0.2444], ["C", 0.3333, 0.0, 0.2444], ["C", 0.1667, 0.1667, 0.2444], ["C", 0.3333, 0.5, 0.2444], ["C", 0.5, 0.8333, 0.2444], ["C", 0.5, 0.3333, 0.2444], ["C", 0.6667, 0.6667, 0.2444], ["C", 0.8333, 0.0, 0.2444], ["C", 0.6667, 0.1667, 0.2444], ["C", 0.8333, 0.5, 0.2444], ["C", 0.0, 0.8333, 0.2444], ["C", 0.0, 0.3333, 0.2444], ["H", 0.1667, 0.6667, 0.2688], ["H", 0.3333, 0.0, 0.2688], ["H", 0.1667, 0.1667, 0.2688], ["H", 0.3333, 0.5, 0.2688], ["H", 0.5, 0.8333, 0.2688], ["H", 0.5, 0.3333, 0.2688], ["H", 0.6667, 0.6667, 0.2688], ["H", 0.8333, 0.0, 0.2688], ["H", 0.6667, 0.1667, 0.2688], ["H", 0.8333, 0.5, 0.2688], ["H", 0.0, 0.8333, 0.2688], ["H", 0.0, 0.3333, 0.2688], ["O", 0.0426, 0.9994, 0.8383], ["O", 0.6741, 0.5122, 0.8948], ["O", 0.6131, 0.3538, 0.8297], ["Zr", 0.764, 0.3064, 0.6926], ["O", 0.1743, 0.351, 0.8462], ["O", 0.8628, 0.6698, 0.6645], ["O", 0.2774, 0.1147, 0.726], ["O", 0.1649, 0.8275, 0.9609], ["O", 0.8614, 0.4734, 0.7222], ["O", 0.9405, 0.1593, 0.8898], ["O", 0.3167, 0.1506, 0.852], ["Zr", 0.4884, 0.2759, 0.7489], ["O", 0.486, 0.7911, 0.7821], ["O", 0.7706, 0.9489, 0.7909], ["Zr", 0.0246, 0.6365, 0.8515], ["O", 0.9969, 0.6283, 0.9011], ["Mg", 0.6052, 0.7383, 0.7548], ["Zr", 0.4996, 0.333, 0.8652], ["O", 0.3373, 0.1607, 0.6619], ["O", 0.1644, 0.3308, 0.7214], ["O", 0.8824, 0.2382, 0.7204], ["O", 0.9697, 0.0491, 0.7288], ["Zr", 0.6481, 0.688, 0.8809], ["O", 0.1726, 0.3357, 0.9626], ["Zr", 0.0022, 0.1685, 0.6903], ["Zr", 0.3558, 0.4764, 0.6964], ["O", 0.186, 0.8524, 0.8545], ["O", 0.4784, 0.5175, 0.854], ["O", 0.2121, 0.5364, 0.7741], ["Zr", 0.5919, 0.151, 0.9299], ["O", 0.9938, 0.5158, 0.9609], ["O", 0.7912, 0.3271, 0.9135], ["Zr", 0.1306, 0.1632, 0.8687], ["O", 0.8322, 0.1533, 0.961], ["O", 0.6612, 0.0226, 0.9105], ["Zr", 0.5841, 0.9149, 0.8191], ["O", 0.3274, 0.7963, 0.907], ["O", 0.0603, 0.9707, 0.7828], ["Zr", 0.8024, 0.2227, 0.8753], ["O", 0.6745, 0.4033, 0.7712], ["Mg", 0.5083, 0.8224, 0.9347], ["O", 0.1907, 0.4963, 0.9065], ["Zr", 0.2378, 0.9962, 0.8123], ["O", 0.6756, 0.8537, 0.9611], ["O", 0.8908, 0.4029, 0.8469], ["O", 0.1483, 0.6145, 0.7226], ["Zr", 0.8024, 0.0786, 0.7552], ["O", 0.926, 0.6822, 0.8162], ["O", 0.1766, 0.8427, 0.6669], ["Zr", 0.1636, 0.6444, 0.9302], ["O", 0.0027, 0.0226, 0.6629], ["O", 0.8356, 0.1773, 0.6639], ["Zr", 0.1965, 0.0129, 0.9378], ["O", 0.6623, 0.3324, 0.9613], ["O", 0.4987, 0.9916, 0.9624], ["Zr", 0.8096, 0.5146, 0.9296], ["O", 0.444, 0.6611, 0.7224], ["O", 0.7523, 0.701, 0.774], ["O", 0.4968, 0.9939, 0.6639], ["O", 0.5613, 0.1961, 0.7141], ["Zr", 0.3902, 0.9505, 0.8718], ["Zr", 0.305, 0.7461, 0.7574], ["Zr", 0.1413, 0.1458, 0.7568], ["O", 0.3286, 0.1745, 0.9641], ["O", 0.9733, 0.4833, 0.6657], ["O", 0.2277, 0.8397, 0.7838], ["O", 0.0208, 0.241, 0.7758], ["O", 0.4614, 0.7968, 0.8559], ["O", 0.3292, 0.6565, 0.9611], ["Zr", 0.0478, 0.4256, 0.7445], ["O", 0.4572, 0.4176, 0.729], ["Mg", 0.101, 0.4173, 0.8105], ["Zr", 0.3342, 0.4457, 0.9336], ["O", 0.38, 0.8872, 0.7193], ["O", 0.3542, 0.6604, 0.6656], ["Zr", 0.8657, 0.0187, 0.9297], ["O", 0.4946, 0.496, 0.9627], ["O", 0.715, 0.81, 0.8417], ["O", 0.4416, 0.9996, 0.8255], ["O", 0.333, 0.1827, 0.7836], ["Zr", 0.3141, 0.5566, 0.8664], ["Zr", 0.864, 0.6017, 0.7654], ["O", 0.0048, 0.0007, 0.9632], ["O", 0.3217, 0.321, 0.8982], ["Zr", 0.519, 0.8381, 0.6929], ["Zr", 0.0067, 0.6682, 0.6941], ["O", 0.0773, 0.0376, 0.9074], ["O", 0.8269, 0.6518, 0.962], ["O", 0.1719, 0.3348, 0.6636], ["O", 0.6619, 0.3372, 0.6601], ["O", 0.6636, 0.8438, 0.6633], ["O", 0.7316, 0.125, 0.8344], ["O", 0.5759, 0.1798, 0.88], ["O", 0.6689, 0.9188, 0.7276], ["Zr", 0.7413, 0.3034, 0.8069], ["Zr", 0.8723, 0.8511, 0.8106], ["O", 0.3719, 0.0541, 0.9135], ["O", 0.6744, 0.1401, 0.7759], ["O", 0.473, 0.6423, 0.9068], ["O", 0.9772, 0.743, 0.7326], ["O", 0.9346, 0.4491, 0.7838], ["Zr", 0.3541, 0.038, 0.6938], ["O", 0.1756, 0.5945, 0.8397], ["O", 0.7893, 0.8332, 0.9078], ["O", 0.4872, 0.4891, 0.6634]]}, "definitions": "The barrier for holes is the channel's valence edge less the insulator's, and that for electrons is the insulator's conduction edge less the channel's. By our own rule, the glass's valence edge passes over one filled level for every 20 anions, which in oxides usually puts it 0.2 to 0.7 eV under the highest, and with nitrogen can put it further. Its conduction edge passes over up to as many empty levels that are spread over fewer than ten atoms.", "run_times": ["r²SCAN and HSE06 on the channel's crystal (8 atoms): 8 s on 16 vCPUs (Intel Xeon).", "melt, quench and vibrations of the glass with PET-MAD, 6 runs (104 atoms): 2,527 to 2,628 s each on 4 vCPUs (AMD EPYC).", "r²SCAN relaxation of the glass in the DFT code, 6 runs (104 atoms): 164 to 568 s each on 16 vCPUs (AMD EPYC).", "levels of the glass in the DFT code, once with HSE06 and twice with dielectric-dependent PBE0, 6 runs (104 atoms): 197 to 679 s each on 16 vCPUs (AMD EPYC, Intel Xeon).", "melt and quench of the insulator on the channel with PET-MAD, 10 runs (273 atoms): 1,093 to 2,692 s each on 16 vCPUs (AMD EPYC).", "r²SCAN relaxation of the stack in the DFT code, 10 runs (369 atoms): 146 to 376 s each on 16 vCPUs (AMD EPYC, Intel Xeon)."]}